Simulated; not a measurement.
{"formula": "Nb3Cl7", "space_group": "Cmce", "property": "band gap under pressure", "method": {"name": "r²SCAN, from cells of slightly less and more volume with the shape and atoms relaxed, at 0 K", "program": "dft", "known_error": "In our tests of r²SCAN on nine mostly stiff crystals without moments, the gap's dE/d ln V was on average 1.0 eV from the measured one and its dE/dP 7 meV per GPa, though a soft crystal's error per GPa can be many times that."}, "caution": "Some of these results are doubtful; see the notes after them.", "values": {"gap_slope_with_pressure_meV_per_GPa": -18.4, "gap_slope_with_log_volume_eV": 0.34, "least_direct_gap_slope_with_log_volume_eV": 0.38, "hydrostatic_bulk_modulus_GPa": 18.3}, "structure": {"cell": {"a": 13.593, "b": 12.581, "c": 11.112}, "sites": [["Nb", "8f", 0, 0.1346, 0.0962], ["Nb", "16g", 0.1087, 0.0619, 0.8881], ["Cl", "8d", 0.2519, 0, 0], ["Cl", "8e", 0.25, 0.3578, 0.25], ["Cl", "8f", 0, 0.1479, 0.7338], ["Cl", "16g", 0.1239, 0.0919, 0.2469], ["Cl", "16g", 0.1246, 0.2362, 0.9877]], "relaxed_in": "r²SCAN", "starting_structure": "a measured one from the Crystallography Open Database"}, "ground_state": {"method": "r²SCAN", "program": "dft", "energy_above_hull_meV_per_atom": 0, "band_gap_eV": 1.06, "magnetic_order": "none"}, "notes_on_the_results": {"notes": ["With 2% less and more volume (steps of 0.02 in ln V), and the shape and atoms relaxed, the pressure changes by +0.43 and −0.30 GPa, which is a bulk modulus of 18.3 GPa. Each 1% of volume changes a by 0.11%, b by 0.63% and c by 0.26%.", "The r²SCAN gap changes by −5 meV when squeezed and by +8 meV when stretched, so dE/d ln V is 0.34 eV and dE/dP is −18.4 meV per GPa.", "The least direct gap changes by −6 meV when squeezed and by +9 meV when stretched, so its dE/d ln V is 0.38 eV and its dE/dP is −20.8 meV per GPa.", "A slope of under 1 eV in the volume is within the method's error, so even its sign is unsure.", "The remaining notes are on the crystal's structure and ground state.", "At its size, the gap in r²SCAN is typically 20 to 40% too narrow, by our tests, and can be under half the real one."]}, "run_times": {"this_property": ["r²SCAN relaxation in a fixed cell, 8 runs (40 atoms, 48 k-points): from 30 s (1 step) to 80 s (5 steps) on 16 vCPUs (Intel Xeon), summing to 6.4 min.", "r²SCAN single point with band energies, 3 runs (40 atoms, 16 k-points, bands at 14 k-points): 19 to 63 s each on 16 vCPUs (Intel Xeon), summing to 1.8 min.", "Together these used 2.2 vCPU-hours."]}}